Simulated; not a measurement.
{"formula": "MgTi2Pd8", "space_group": "C2/m", "property": "plasma frequency and Fermi velocity", "method": {"name": "r²SCAN", "program": "The DFT code and BoltzTraP2 26.3.1", "known_error": "In our tests on 28 metals, its plasma frequencies missed the measured ones by 13% in the median and were mostly too high, most of all in the magnets Fe and FeSn, at 1.7 and 2.6 times the measured."}, "notes": ["BoltzTraP2 interpolated the bands from 2740 irreducible k-points. The sums over the Fermi surface are at 300 K, without spin–orbit coupling. The plasma frequency is Drude's, unscreened. All electrons are taken to have one mean free path λ, which isn't calculated. Correlations that make electrons heavier are left out."], "structure": {"cell": {"a": 13.938, "b": 3.948, "c": 6.342, "beta": 106.93}, "sites": [["Mg", "2a", 0, 0, 0], ["Ti", "4i", 0.2792, 0, 0.3337], ["Pd", "4i", 0.1015, 0, 0.4633], ["Pd", "4i", 0.1794, 0, 0.9165], ["Pd", "4i", 0.3522, 0, 0.7936], ["Pd", "4i", 0.4566, 0, 0.2759]], "relaxed_in": "r²SCAN", "starting_structure": "a calculated one from the Alexandria database"}, "values": {"plasma_frequency_eV": 2.98, "rms_fermi_velocity_1e5_m_per_s": 2.85, "resistivity_times_mean_free_path_1e-16_ohm_m2": 17.2, "lowest_plasma_frequency_eV": 2.78, "highest_plasma_frequency_eV": 3.18, "resistivity_times_mean_free_path_along_best_axis_1e-16_ohm_m2": 15.4, "resistivity_times_mean_free_path_along_worst_axis_1e-16_ohm_m2": 21.6}, "ground_state": {"method": "r²SCAN", "program": "dft", "energy_above_hull_meV_per_atom": 80, "magnetic_order": "none"}, "notes_on_the_results": {"notes": ["The plasma frequency is 3.18 eV at 20° from [10−1], 2.97 along b and 2.78 at 22° from [101], with a root mean square of 2.98. On their own k-mesh, these sums have 0.63 states per eV and atom at the Fermi level.", "The resistivity times λ is 15.4 × 10⁻¹⁶ Ω m² at 21° from [10−1], 15.9 along b and 21.6 at 21° from [101], with a harmonic mean of 17.2."]}, "run_times": {"this_property": ["r²SCAN single point with band energies, 9 runs (11 atoms, 270 k-points): from 18 s (bands at 128 k-points) to 41 s (bands at 947 k-points) on 16 vCPUs (Intel Xeon), summing to 4.1 min.", "BoltzTraP2, band interpolation and Boltzmann transport, 4 runs (11 atoms, 5 bands): from 3 s (128 irreducible k-points) to 41 s (2,740 irreducible k-points) on 4 vCPUs (AMD EPYC), summing to 53 s.", "Together these used 69 vCPU-minutes."]}}